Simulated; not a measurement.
{"formula": "Zn5MnO4(BO3)2", "space_group": "Pmc2_1", "property": "magnetic ground state among collinear orders", "method": {"name": "r²SCAN+U (U = 1.7 eV on Mn)", "program": "dft", "known_error": "On oxides and halides with a U in our tests, it told rightly whether a magnet has a net moment or is an antiferromagnet in 158 of 184, missed measured ordered moments by 0.3 μB on average, and gave an order to 10 of 11 that really have none. Its competing phases and elements may have used any of our builds. Put on one zero, their energies agreed within 0.13 meV per atom in nine of ten, but about one magnetic run in fifty ended in another state."}, "notes": ["The moments are spins alone, and a site's is that within a sphere whose radius is about 0.4 of its atom's shortest bond.", "A label such as Zn4 counts that element's sites, in the structure's order.", "The polarisation is averaged over about 0.1 eV."], "caution": "Some of these results are doubtful; see the notes after them.", "structure": {"cell": {"a": 3.032, "b": 9.362, "c": 12.264}, "sites": [["Zn", "2a", 0, 0.2423, 0], ["Zn", "2a", 0, 0.2451, 0.2798], ["Zn", "2a", 0, 0.2411, 0.5606], ["Zn", "2b", 0.5, 0.0197, 0.16], ["Zn", "2b", 0.5, 0.229, 0.7749], ["Mn", "2b", 0.5, 0.4939, 0.3971], ["B", "2b", 0.5, 0.0261, 0.418], ["B", "2b", 0.5, 0.4891, 0.1442], ["O", "2a", 0, 0.131, 0.702], ["O", "2a", 0, 0.1555, 0.1371], ["O", "2a", 0, 0.367, 0.4239], ["O", "2a", 0, 0.3761, 0.8669], ["O", "2b", 0.5, 0.0983, 0.5152], ["O", "2b", 0.5, 0.1038, 0.3235], ["O", "2b", 0.5, 0.1231, 0.9186], ["O", "2b", 0.5, 0.3662, 0.6429], ["O", "2b", 0.5, 0.4133, 0.2426], ["O", "2b", 0.5, 0.4157, 0.0454]], "relaxed_in": "r²SCAN+U (U = 1.7 eV on Mn)", "starting_structure": "a calculated one from the Materials Project"}, "values": {"magnetic_order": "ferromagnetic", "kind_of_order_is_decided_in_this_method": false, "net_moment_μB_per_formula_unit": 3.0, "magnetisation_T": 0.2, "site_moments_μB": {"Zn4": -0.04, "Mn": 3.06, "O1": -0.07, "O2": -0.09, "O3": -0.08, "O4": -0.08, "O9": -0.04, "O10": -0.05}, "spin_polarisation_at_fermi_level_percent": 91, "whole_band_gap_of_the_insulating_spin_eV": 1.87, "list_of_orders": [{"order": "parallel spins", "energy_meV_per_magnetic_atom": 0}, {"order": "spins opposed in none of the Mn–Mn pairs at 3.03 Å, none at 6.13 Å and all at 9.36 Å", "energy_meV_per_magnetic_atom": 1.3}, {"order": "spins opposed in half of the Mn–Mn pairs at 3.03 Å, none at 6.13 Å and all at 9.36 Å", "energy_meV_per_magnetic_atom": 9.0}, {"order": "spins opposed in all of the Mn–Mn pairs at 3.03 Å, none at 6.13 Å and all at 9.36 Å", "energy_meV_per_magnetic_atom": 10.4}]}, "ground_state": {"method": "r²SCAN+U", "program": "dft", "energy_above_hull_meV_per_atom": 77}, "notes_on_the_results": {"notes": ["By their coarse meshes of k-points, the list's energies can be several meV off.", "The magnetic order is undecided, since the lowest states are too close to rank with confidence. One of them has opposed spins and no net moment, and the values are for another.", "This is the lowest state found from 15 collinear starts. The list's distances and energies, per Mn, are from rougher runs with fewer k-points, on the structure relaxed from parallel spins. With the full k-points, and relaxed only where that promised a gain, the best other state lies 1.3 meV per Mn higher. The list leaves out further states, from +13.1 up.", "The electrons with a U may settle in several states, and this is the lowest that a search found in this cell.", "The ground state's Fermi level lies about 1.4 eV below a gap of about 0.4 eV, with 4 holes between them for every 36 atoms. It is a half-metal, with its gap in the minority spin. The polarisation's average reaches an edge of that gap, so the polarisation isn't a half-metal's 100% in the other spin, and the crystal may only be near one.", "The crystal comes out as a metal with its U, which suits insulators: a U favours moments, and an order of charges or orbitals that would open a gap can be missed."]}}